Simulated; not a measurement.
{"property": "core-level binding energies and their shifts (XPS)", "surface": "bare NiAl(110)", "species": "WF6 (tungsten hexafluoride), after a reaction on the surface. It is split into F5W (bonded to the surface's Al and Ni) and F (bonded to the surface's Al). Within the adsorbate 1 W–F bond opened.", "structure_from": "r²SCAN+rVV10 in our DFT code relaxed it, after a search with a learned potential. That search was for the whole adsorbate and met this product on the way, so other products may lie lower, and the barrier to it wasn't calculated. In that functional it lies at -1.83 eV from the clean slab and the free adsorbate.", "series": ["Core levels of the products of the adsorption of compounds of W on bare NiAl(110), changing the ligands", "Core levels of the products of the adsorption of the compounds MF6 on bare NiAl(110), changing the central atom M", "Core levels of the products of the adsorption of WF6 on bare silicides and aluminides, changing the compound"], "slab": "The slab was cut from the bulk crystal, with 4 atomic layers. The lowest 2 are held at the bulk's places. Here its cell has 32 Ni, 32 Al, W and 6 F in all, on 0.92 nm², which makes 1.08 of the added species per nm².", "definition": "A binding energy is the energy that takes one electron out of that atom's core shell, with the other electrons relaxed and the nuclei held, as in the main line of an X-ray photoelectron spectrum (XPS). It counts from the Fermi level. For a shift from a gas, the clean face's work function is added. A shift is this line less the other, so that a positive one is a higher binding energy. Its initial-state part is the change in the depth of the shell's Kohn–Sham level without a hole, and its final-state part is the rest, which is negative where the hole is better screened. Satellites, multiplets and vibrations are left out.", "method": "Plane-wave PAW DFT in VASP 6.6.1, in r²SCAN, RPBE and PBEsol, all on that one structure, with a cutoff of 450 eV, real-space projectors, Gaussian smearing of 0.15 eV, a Γ-centred 3×3 mesh, and the Coulomb kernel cut off across the vacuum. The PAW files are Ni, Al_GW, W_sv_GW and F. Each energy is the difference of two self-consistent total energies, with and without the hole (ΔSCF). The hole is spherical and has no spin, and the rest of the core is frozen. The runs have no spin. The electron goes to the Fermi level. Our own classical correction, for a charge and its mirror image with the calculated dipole, takes out the repulsion of the hole's periodic images. Charges are Bader's, from critic2, and count the hole's own. They're only a rough guide to a shift, since a hole makes its atom's basin swell, and the border between two atoms of one element moves easily. So a species' gain of Bader electrons overstates what the hole draws from the slab, most of all where its atom is bonded to the surface. A bond here is a distance within about 0.4 Å of the sum of two covalent radii.", "scale": "The calculation gives only differences, so each functional is made to match one measured line of each element, which no shift depends on: W 4f7/2 at 31.4 eV from the Fermi level in tungsten (as given by the X-Ray Data Booklet); F 1s at 694.31 eV in HF gas (as given by Beach, 1985); Al 2p3/2 at 72.7 eV from the Fermi level in aluminium (as given by Preobrajenski et al., 2021); Ni 2p3/2 at 852.8 eV from the Fermi level in NiAl (as given by Hsu et al., 1988).", "known_errors": "Our lab check was on faces of metals, clean and with atoms or small molecules. r²SCAN missed 19 measured shifts of the substrate's own top atoms by 0.07 eV on average, or 20% of their mean size (RPBE by 0.06 eV and PBEsol by 0.06 eV), and by 0.1 at most, and had the right sign in 15 of the 15 of 0.2 eV or more. It missed 34 binding energies by 0.20 eV on average, or 0.05% (RPBE by 0.26 eV and PBEsol by 0.27 eV), and by 0.7 at most. In a change of those from one species or surface to another it missed by 0.29 eV, or 23% of the changes' mean size. That met our own marks. It had no case like this one, with such a species on this sort of substrate, so these values' errors may be larger. A transition metal's own line in a compound is less sure: r²SCAN missed 6 measured shifts of Ti, Cr, Fe and Co between gases by 0.45 eV on average, or 18% (HSE06 by 0.30 eV). The scale of W and Al is set in a metallic crystal, and carries over to other materials less well. On such scales r²SCAN's binding energies of gases were off from measurements by -0.1 to +0.1 eV for Sn, -1.2 to -0.3 eV for Ti, -1.1 to -0.3 eV for Cr, +0.3 to +0.4 eV for Fe and +0.2 to +0.9 eV for Co (at most 0.3%), and no other element was tested. A distance between such a line and another element's has that error too, and shifts between like compounds should be surer. On the molecules by which we chose the PAW files, r²SCAN's shifts differed on average from those of all-electron PySCF, whose whole core relaxes, by 0.07 eV for W (1%; 4 molecules; 0.03 eV in the final-state part alone), 0.03 eV for F (3%; 8 molecules; 0.01 eV in the final-state part alone), 0.15 eV for Al (6%; 6 molecules; 0.09 eV in the final-state part alone) and 0.08 eV for Ni (8%; 3 molecules; 0.23 eV in the final-state part alone). In tests on Al, Cu or Ru, a line moved by 0.02 eV on average and 0.07 at most with the holes twice as far apart, at the same coverage (6 holes, in PBEsol); by 0.01 eV on average and 0.02 at most with a finer k-mesh (6 holes, in PBEsol); by 0.04 eV on average and 0.14 at most with a cutoff of 600 eV and exact projectors (6 holes, in r²SCAN). At the top of a tall species the holes' distance moved one by 0.11 eV. No thicker slab of a metal was tested. No shift of a surface species from a free molecule was checked against measurements, and such a one also has the error of the face's vacuum level. The lines are for this coverage, and include the field of the species in the other cells. In three PBEsol tests outside metals, a quarter of the coverage moved a line by 0.14 to 0.37 eV, or 14 to 27% of the species' change to the vacuum level. A line also depends on its structure: bonds 0.02 Å shorter moved one molecule's Hf 4f by 0.22 eV.", "not_calculated": "The lines of 1 further sort of atom in or beside the species.", "substrate": {"about": "Its own lines are of a hole in a supercell of 128 atoms of the bulk crystal, at the slab's calculated lattice. The scales' crystals have lattices of their own, so even a pure metal's line can differ a little from the one that sets its scale.", "binding_energy_eV": {"Ni 2p3/2": {"r²SCAN": 852.87, "RPBE": 852.87, "PBEsol": 852.87}, "Al 2p3/2": {"r²SCAN": 72.42, "RPBE": 72.48, "PBEsol": 72.46}}, "clean_face's_work_function_eV": {"r²SCAN": 4.83, "RPBE": 4.62, "PBEsol": 4.81}, "work_function_with_the_species_in_r²SCAN_eV": 5.22}, "lines": [{"line": "W 4f7/2", "atom": "W1", "which_is": "W in F5W, bonded to 5 F, and to Ni of the surface", "atoms_like_it_with_itself": 1, "bond_lengths_ang": {"F": [1.84, 1.85, 2.06, 2.07, 2.12], "surface Ni": [2.28]}, "height_over_the_clean_face's_outermost_heavy_atom_ang": 2.1, "binding_energy_eV": {"r²SCAN": 33.51, "RPBE": 33.44, "PBEsol": 33.44}, "shifts": [{"from": "free WF6's W bonded to 6 F", "eV": {"r²SCAN": -7.53, "RPBE": -7.12, "PBEsol": -6.93}, "initial-state_part_in_r²SCAN_eV": -2.94, "final-state_part_in_r²SCAN_eV": -4.59}], "in_r²SCAN": {"bader_charge_without_and_with_the_hole_e": [2.22, 1.83], "species'_gain_of_bader_electrons_with_the_hole": 1.23, "correction_for_the_hole's_images_already_included_eV": 0.0}}, {"line": "F 1s", "atom": "F2", "which_is": "F, bonded to 2 Al of the surface", "atoms_like_it_with_itself": 1, "bond_lengths_ang": {"surface Al": [1.82, 1.93]}, "height_over_the_clean_face's_outermost_heavy_atom_ang": 1.5, "binding_energy_eV": {"r²SCAN": 684.91, "RPBE": 684.85, "PBEsol": 684.95}, "shifts": [{"from": "free WF6's F bonded to W", "eV": {"r²SCAN": -3.66, "RPBE": -3.67, "PBEsol": -3.58}, "initial-state_part_in_r²SCAN_eV": -1.05, "final-state_part_in_r²SCAN_eV": -2.61}], "in_r²SCAN": {"bader_charge_without_and_with_the_hole_e": [-0.93, -0.15], "species'_gain_of_bader_electrons_with_the_hole": 0.33, "correction_for_the_hole's_images_already_included_eV": -0.01}}, {"line": "F 1s", "atom": "F3", "which_is": "F in F5W, bonded to W, and to Al of the surface", "atoms_like_it_with_itself": 1, "bond_lengths_ang": {"W": [2.12], "surface Al": [1.83]}, "height_over_the_clean_face's_outermost_heavy_atom_ang": 2.1, "binding_energy_eV": {"r²SCAN": 684.99, "RPBE": 684.95, "PBEsol": 685.08}, "shifts": [{"from": "free WF6's F bonded to W", "eV": {"r²SCAN": -3.58, "RPBE": -3.57, "PBEsol": -3.45}, "initial-state_part_in_r²SCAN_eV": -1.18, "final-state_part_in_r²SCAN_eV": -2.4}], "in_r²SCAN": {"bader_charge_without_and_with_the_hole_e": [-0.81, -0.09], "species'_gain_of_bader_electrons_with_the_hole": 0.61, "correction_for_the_hole's_images_already_included_eV": -0.02}}, {"line": "F 1s", "atom": "F4", "which_is": "F in F5W, bonded to W, and to Al of the surface", "atoms_like_it_with_itself": 2, "bond_lengths_ang": {"W": [2.07], "surface Al": [1.87]}, "height_over_the_clean_face's_outermost_heavy_atom_ang": 2.0, "binding_energy_eV": {"r²SCAN": 685.29, "RPBE": 685.25, "PBEsol": 685.37}, "shifts": [{"from": "free WF6's F bonded to W", "eV": {"r²SCAN": -3.28, "RPBE": -3.27, "PBEsol": -3.16}, "initial-state_part_in_r²SCAN_eV": -0.73, "final-state_part_in_r²SCAN_eV": -2.55}], "in_r²SCAN": {"bader_charge_without_and_with_the_hole_e": [-0.81, -0.09], "species'_gain_of_bader_electrons_with_the_hole": 0.59, "correction_for_the_hole's_images_already_included_eV": -0.01}}, {"line": "F 1s", "atom": "F5", "which_is": "F in F5W, bonded to W", "atoms_like_it_with_itself": 2, "bond_lengths_ang": {"W": [1.85]}, "height_over_the_clean_face's_outermost_heavy_atom_ang": 2.9, "binding_energy_eV": {"r²SCAN": 684.46, "RPBE": 684.51, "PBEsol": 684.59}, "shifts": [{"from": "free WF6's F bonded to W", "eV": {"r²SCAN": -4.11, "RPBE": -4.01, "PBEsol": -3.94}, "initial-state_part_in_r²SCAN_eV": -1.23, "final-state_part_in_r²SCAN_eV": -2.88}], "in_r²SCAN": {"bader_charge_without_and_with_the_hole_e": [-0.59, 0.02], "species'_gain_of_bader_electrons_with_the_hole": 0.83, "range_of_the_like_atoms'_initial-state_shifts_from_this_one_eV": [0.0, 0.22], "correction_for_the_hole's_images_already_included_eV": -0.04}}, {"line": "Al 2p3/2", "atom": "Al6", "which_is": "surface Al bonded to 6 Ni and 2 Al, and to 2 F of the species", "atoms_like_it_with_itself": 1, "bond_lengths_ang": {"Ni": [2.5, 2.53, 2.57, 2.67, 2.83, 2.93], "Al": [2.86, 2.97], "species F": [1.83, 1.93]}, "height_over_the_clean_face's_outermost_heavy_atom_ang": 0.5, "binding_energy_eV": {"r²SCAN": 73.66, "RPBE": 73.66, "PBEsol": 73.6}, "shifts": [{"from": "the substrate's own line", "eV": {"r²SCAN": 1.24, "RPBE": 1.19, "PBEsol": 1.15}, "initial-state_part_in_r²SCAN_eV": 1.12, "final-state_part_in_r²SCAN_eV": 0.12}], "in_r²SCAN": {"bader_charge_without_and_with_the_hole_e": [1.98, 1.01], "correction_for_the_hole's_images_already_included_eV": 0.0}}, {"line": "Ni 2p3/2", "atom": "Ni7", "which_is": "surface Ni bonded to 6 Al and 4 Ni, and to W of the species", "atoms_like_it_with_itself": 1, "bond_lengths_ang": {"Al": [2.4, 2.46, 2.5, 2.57, 2.58, 2.6], "Ni": [2.71, 2.71, 2.8, 2.99], "species W": [2.28]}, "height_over_the_clean_face's_outermost_heavy_atom_ang": -0.2, "binding_energy_eV": {"r²SCAN": 853.48, "RPBE": 853.44, "PBEsol": 853.41}, "shifts": [{"from": "the substrate's own line", "eV": {"r²SCAN": 0.61, "RPBE": 0.56, "PBEsol": 0.54}, "initial-state_part_in_r²SCAN_eV": 0.8, "final-state_part_in_r²SCAN_eV": -0.19}], "in_r²SCAN": {"bader_charge_without_and_with_the_hole_e": [-1.73, -1.08], "correction_for_the_hole's_images_already_included_eV": 0.0}}, {"line": "Al 2p3/2", "atom": "Al8", "which_is": "surface Al bonded to 6 Ni and 4 Al, and to F of the species", "atoms_like_it_with_itself": 1, "bond_lengths_ang": {"Ni": [2.46, 2.46, 2.54, 2.59, 2.61, 2.62], "Al": [2.82, 2.86, 2.97, 2.99], "species F": [1.82]}, "height_over_the_clean_face's_outermost_heavy_atom_ang": 0.1, "binding_energy_eV": {"r²SCAN": 72.85, "RPBE": 72.88, "PBEsol": 72.86}, "shifts": [{"from": "the substrate's own line", "eV": {"r²SCAN": 0.42, "RPBE": 0.41, "PBEsol": 0.4}, "initial-state_part_in_r²SCAN_eV": 0.51, "final-state_part_in_r²SCAN_eV": -0.09}], "in_r²SCAN": {"bader_charge_without_and_with_the_hole_e": [1.81, 0.46], "correction_for_the_hole's_images_already_included_eV": 0.0}}, {"line": "Al 2p3/2", "atom": "Al9", "which_is": "surface Al bonded to 6 Ni and 3 Al, and to F of the species", "atoms_like_it_with_itself": 1, "bond_lengths_ang": {"Ni": [2.45, 2.48, 2.48, 2.58, 2.58, 2.62], "Al": [2.85, 2.91, 2.94], "species F": [1.85]}, "height_over_the_clean_face's_outermost_heavy_atom_ang": 0.1, "binding_energy_eV": {"r²SCAN": 72.93, "RPBE": 72.97, "PBEsol": 72.93}, "shifts": [{"from": "the substrate's own line", "eV": {"r²SCAN": 0.51, "RPBE": 0.49, "PBEsol": 0.47}, "initial-state_part_in_r²SCAN_eV": 0.5, "final-state_part_in_r²SCAN_eV": 0.01}], "in_r²SCAN": {"bader_charge_without_and_with_the_hole_e": [1.87, 0.48], "correction_for_the_hole's_images_already_included_eV": 0.0}}], "agreement_of_the_functionals": {"shifts_whose_sign_they_agree_on": 9, "shifts_whose_sign_they_disagree_on": 0, "their_mean_span": "0.15 eV, or 5% of the shifts' mean size"}, "clean_face's_top_atoms'_binding_energies_in_r²SCAN_eV": ["Al bonded to 6 Ni and 4 Al, 0.0 Å deep: 72.25", "Ni bonded to 6 Al and 4 Ni, 0.2 Å deep: 852.50", "Al bonded to 8 Ni and 6 Al, 2.1 Å deep: 72.27", "Ni bonded to 8 Al and 6 Ni, 2.1 Å deep: 852.83"], "structure": {"about": "In Å, with z along the outward normal. The atoms with lines are numbered, and the rest of the species and the slab's nearest atoms follow.", "cell_ang": [[11.43, 0.0, 0.0], [-5.715, 8.082, 0.0], [0.0, 0.0, 20.0]], "atoms": ["W1 0.00 0.00 0.00", "F2 -2.90 2.31 -0.62", "F3 -0.46 2.07 0.03", "F4 1.44 -1.48 -0.11", "F5 -1.64 0.17 0.84", "Al6 -1.24 2.35 -1.60", "Ni7 0.14 0.28 -2.26", "Al8 -4.06 2.23 -2.02", "Al9 -1.22 -1.90 -2.00", "F 1.45 0.75 0.86", "F -0.93 -1.83 -0.18", "Al 1.69 -1.78 -1.94", "Al -1.20 0.20 -4.25", "Ni -2.67 -3.85 -2.34", "Al 1.65 0.23 -4.20", "Ni -5.47 0.23 -2.31", "Ni -5.43 4.24 -2.36", "Ni -2.56 0.15 -2.36", "Ni 0.20 4.26 -2.32", "Al 1.68 2.25 -2.16", "Ni -2.57 4.36 -2.36", "Ni -2.59 2.25 -4.09", "Ni 0.24 -1.80 -4.13", "Ni -5.46 2.24 -4.23", "Ni -2.61 -1.83 -4.21", "Ni 0.18 2.22 -4.16", "Al -6.89 2.26 -2.09", "Al -4.07 -1.81 -2.11", "Al -6.90 4.25 -4.21", "Al -4.04 0.22 -4.20", "Al -4.03 4.26 -4.22", "Ni 3.13 0.25 -2.34", "Al -1.19 4.27 -4.23"]}, "run_times": ["the ground state of a slab in VASP, in PBEsol and then RPBE and then r²SCAN (71 atoms): 1,568 s on 16 vCPUs (AMD EPYC).", "a core hole of a slab in VASP, in PBEsol and then RPBE and then r²SCAN, 9 runs (71 atoms): 983 to 2,070 s each on 16 vCPUs (AMD EPYC, Intel Xeon)."]}